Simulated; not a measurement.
{"step": "Si–Si + H₂ → Si–H + H–Si", "site": "a vacancy of O", "place": "2.0 Å into the amorphous SiO₂ from interface 1, strained Si₀.₇₅Ge₀.₂₅(001) under SiO₂", "stack": "SiO₂ on strained Si₀.₇₅Ge₀.₂₅(001)", "series": ["the reactions of one O vacancy (at O200, a vacancy of O) in a stack of SiO₂ on strained Si₀.₇₅Ge₀.₂₅(001), by the reagent", "the step Si–Si + H₂ → Si–H + H–Si, at the O vacancy of amorphous SiO₂ in a stack of SiO₂ on strained Si₀.₇₅Ge₀.₂₅(001), by its depth at interface 1, strained Si₀.₇₅Ge₀.₂₅(001) under SiO₂", "Si–Si + H₂ → Si–H + H–Si, at the vacancy that O200 leaves in a stack of SiO₂ on Si(001) (model 3), and in stacks of the same bonding, by the channel's share of Ge"], "model": "The clean cell has 208 atoms and is 10.9 × 10.9 Å in the plane. It repeats 18 Å of Si₀.₇₅Ge₀.₂₅ and 12 Å of amorphous SiO₂, with no vacuum. In the plane the Si₀.₇₅Ge₀.₂₅ has r²SCAN's lattice constant of Si (a = 5.444 Å). The alloy is ordered, but its atoms that bond to the film's anions are all Si, and so are those that bear H. Its band edges are those of a 16-atom cell of another order, which in r²SCAN lay within 0.06 eV (about 10% of the gap) of the mean of six random 64-atom ones. The film is one small, fully bonded network of about 2.2 g/cm³, which stands in for the glass. The channel's atoms with one, two and three bonds to O number 2, 5 and 2 at interface 1, and 2, 5 and 0 at interface 2. The cell has the bonds of a model of SiO₂ on Si(001). That is one of 48 networks that were annealed by switching bonds under a model of springs, with six H atoms on chosen sorts of site. The learned potential PET-MAD relaxed the lowest, and r²SCAN chose among eight for a low energy, a clean gap, a small field in the channel and a usual density. The cell was aged until 47 anneals and pushes with PET-MAD proposed nothing that r²SCAN put 0.01 eV lower. r²SCAN then relaxed its atoms and its period. A real interface has many local structures, and this is only one. The disorder of so small a cell leaves a built-in field of about 0.5 V/nm in the film, in HSE06, which shifts its levels with depth. The alloy's order has two planes of pure Si and two of half Ge in turn, which a trend with depth will follow. The three planes beside interface 2 have no Ge.", "method": "Plane-wave PAW DFT in our DFT code, with waves that fade out about a cutoff of 510 eV and end at 561, the one k-point (¼, ¼, ¼) and 0.01 eV of Gaussian smearing. A model of springs sketched routes for this step, with its possible partners and the sides from which they meet. A learned potential followed those, and proposed 4 routes. The meta-GGA r²SCAN took a single point at each one's top, and relaxed the ends of the lowest 3, with all atoms free in a fixed lattice. It ran a climbing-image nudged elastic band of five inner images on 2 of them, and the one with about the lowest top is given, with a preference for the named bonds and for low ends. The screened hybrid HSE06 then relaxed that route's ends and band again. The values in the double range-separated hybrid HISS are single points on HSE06's structures. The values in r²SCAN+rVV10 and the GGA RPBE are single points on r²SCAN's structures. The periodic images of each stage's fitted dipole are removed by this study's own model of layered dielectrics. Every functional's start, top and end were solved with a search for lower electronic states. This is one step at one site of one model, and another mechanism can be lower. The energies have no vibrations, tunnelling or temperature.", "known_errors": "Against 10 measured activation energies of H₂'s reaction with dangling bonds and of the H's loss, with zero-point terms, HSE06 was 0.35 eV off on average (16% of their size). That missed our marks, but beat predicting no change between like cases. The others' mean misses were: HISS 0.36 eV (17%), r²SCAN 0.39 eV (18%). At the Si and Ge of a channel, its barriers counted from H₂ in the gas were on average 0.33 eV too low (21%), and its energies to free an H atom 0.48 eV too high (18%). Some of the measured barriers count from H₂ dissolved in the oxide, which could move that first error by 0.1 eV (6%) either way. Those are all in Si, SiGe, SiC or SiO₂, and no other material's, passivant's or step's energy was checked. In 162 cases drawn at random, a wider search from another seed found a top over 0.1 eV lower in r²SCAN for 11, by up to 1.05 eV (65% of its barrier). In 124 cases, VASP's r²SCAN barrier on the same structures differed by 0.01 eV on average (0.9%). A site alone was relaxed once from the clean stack's structure, with no search for lower forms. ", "notes": ["In HSE06 and r²SCAN an atom over 5 Å away moves by over 0.4 Å between the ends, so the energies may include a change in the stack itself.", "In r²SCAN another route's start, with the reactants placed otherwise, lies 0.21 eV under this one's, so the barrier from there is that much higher."], "conventions": "The reaction energy is the end's less the start's. Each is this route's own local minimum, with the reactants or the products side by side, and their lowest form can lie well under it. Atoms keep their numbers in the clean stack, but for added ones and the site's own H, which follow those, and z runs across the layers. Each near atom is given in one periodic image, so a bond may cross the cell's edge. An IAO charge is an atom's charge in our DFT code's intrinsic atomic orbitals.", "bonds_in_HSE06": {"broken": ["Si105–Si117", "H209–H210"], "formed": ["Si105–H209", "Si117–H210"]}, "barrier_eV": {"HSE06": 1.83, "HISS": 1.91, "r²SCAN": 1.8, "r²SCAN+rVV10": 1.81, "RPBE": 1.87}, "reverse_barrier_eV": {"HSE06": 2.48, "HISS": 2.78, "r²SCAN": 2.36, "r²SCAN+rVV10": 2.32, "RPBE": 2.14}, "reaction_energy_eV": {"HSE06": -0.65, "HISS": -0.87, "r²SCAN": -0.57, "r²SCAN+rVV10": -0.51, "RPBE": -0.27}, "eV over the neutral site alone and H₂ in the gas": {"start": {"HSE06": 0.29, "HISS": 0.23, "r²SCAN": 0.21, "r²SCAN+rVV10": 0.11, "RPBE": 0.58}, "top": {"HSE06": 2.12, "HISS": 2.15, "r²SCAN": 2.01, "r²SCAN+rVV10": 1.92, "RPBE": 2.45}, "end": {"HSE06": -0.36, "HISS": -0.64, "r²SCAN": -0.35, "r²SCAN+rVV10": -0.4, "RPBE": 0.31}}, "agreement_of_the_functionals": {"spread_of_the_barrier": "0.11 eV, or 6% of HSE06's barrier", "all_give_the_reaction_energy_one_sign": true}, "paths": {"HSE06": {"distance_along_it_angstrom": [0.0, 0.88, 1.76, 2.74, 3.79, 4.9, 5.84], "uncorrected_energy_eV": [0.0, 0.06, 0.41, 1.83, -0.13, -0.58, -0.65], "lengths_angstrom": {"Si105–Si117": [2.47, 2.48, 2.56, 2.89, 3.38, 3.51, 3.47], "Si105–H209": [3.44, 2.93, 2.49, 1.99, 1.47, 1.47, 1.48], "Si117–H210": [2.69, 2.66, 2.32, 1.72, 1.48, 1.46, 1.46], "H209–H210": [0.74, 0.74, 0.75, 1.04, 1.74, 1.95, 2.02]}}, "r²SCAN": {"distance_along_it_angstrom": [0.0, 1.0, 1.8, 2.81, 3.8, 4.94, 5.93], "uncorrected_energy_eV": [0.0, 0.08, 0.39, 1.8, 0.02, -0.5, -0.57], "lengths_angstrom": {"Si105–Si117": [2.47, 2.49, 2.57, 2.89, 3.34, 3.51, 3.48], "Si105–H209": [3.48, 2.92, 2.5, 2.0, 1.48, 1.48, 1.48], "Si117–H210": [2.7, 2.66, 2.42, 1.73, 1.48, 1.46, 1.46], "H209–H210": [0.74, 0.74, 0.75, 1.05, 1.74, 1.95, 2.02]}}}, "hydrogen's_vibrations_in_r²SCAN": {"moving_atoms_with_all_others_held": ["H209", "H210"], "harmonic_modes_per_cm": {"start": [292, 314, 345, 450, 580, 4435], "top": ["1198i", 660, 1027, 1086, 1511, 1805], "end": [644, 787, 813, 1053, 2168, 2311], "H₂ in the gas": [4437]}, "zero_point_energy_to_add_eV": {"barrier": {"H": -0.02, "D": -0.014}, "top_over_H₂_in_the_gas": {"H": 0.1, "D": 0.07}, "reverse_barrier": {"H": -0.105, "D": -0.074}, "reaction_energy": {"H": 0.084, "D": 0.06}}}, "rates": {"about": "Estimates as (kT/h) exp(−barrier/kT), with any zero-point term above, and with no entropy or tunnelling. They are for atoms that already lie as at that end, so the supply of a reactant isn't in them. A barrier under 0.15 eV has none, nor has a path with no top between its ends, or an end that is held or that lies over a dip. The isotope ratio is from the harmonic partition functions of the modes above. An error of 0.1 eV is a factor of 18 at 125 °C, and of 6 at 400 °C.", "forward at 125 °C": {"log10_per_second": {"HSE06": -10.0, "HISS": -11.0, "r²SCAN": -9.6, "r²SCAN+rVV10": -9.7, "RPBE": -10.5}, "spread_in_decades": 1.4, "rate_over_that_with_D_for_every_moving_H": 2.3}, "forward at 400 °C": {"log10_per_second": {"HSE06": -0.4, "HISS": -1.0, "r²SCAN": -0.2, "r²SCAN+rVV10": -0.3, "RPBE": -0.7}, "spread_in_decades": 0.8, "rate_over_that_with_D_for_every_moving_H": 2.2}, "reverse at 125 °C": {"log10_per_second": {"HSE06": -17.1, "HISS": -20.9, "r²SCAN": -15.6, "r²SCAN+rVV10": -15.1, "RPBE": -12.8}, "spread_in_decades": 8.1, "rate_over_that_with_D_for_every_moving_H": 2.7}, "reverse at 400 °C": {"log10_per_second": {"HSE06": -4.6, "HISS": -6.9, "r²SCAN": -3.7, "r²SCAN+rVV10": -3.4, "RPBE": -2.1}, "spread_in_decades": 4.8, "rate_over_that_with_D_for_every_moving_H": 1.9}}, "electrons_in_HSE06": {"gap of Si₀.₇₅Ge₀.₂₅, eV": 0.91, "start": {"iao_charges": {"H209": 0.02, "H210": -0.02, "Si117": 1.44, "Si105": 0.46}}, "top": {"iao_charges": {"H209": 0.04, "H210": -0.13, "Si117": 1.59, "Si105": 0.43}}, "end": {"iao_charges": {"H209": -0.12, "H210": -0.22, "Si117": 1.59, "Si105": 0.69}}}, "ends_in_HSE06": {"start": [{"atom": "H209", "bonds_angstrom": {"H210": 0.741}}, {"atom": "H210", "bonds_angstrom": {"H209": 0.741}}, {"atom": "Si117", "bonds_angstrom": {"O198": 1.623, "O183": 1.631, "O206": 1.639, "Si105": 2.472}, "bond_angles_degrees": [92.4, 105.1, 106.0, 110.4, 119.5, 121.6]}, {"atom": "Si105", "bonds_angstrom": {"O174": 1.68, "Si100": 2.341, "Ge103": 2.445, "Si117": 2.472}, "bond_angles_degrees": [90.5, 97.2, 103.9, 111.0, 118.6, 130.5]}], "end": [{"atom": "H209", "bonds_angstrom": {"Si105": 1.482}}, {"atom": "H210", "bonds_angstrom": {"Si117": 1.458}}, {"atom": "Si117", "bonds_angstrom": {"H210": 1.458, "O198": 1.62, "O183": 1.622, "O206": 1.622}, "bond_angles_degrees": [104.7, 109.0, 109.6, 110.1, 111.1, 112.2]}, {"atom": "Si105", "bonds_angstrom": {"H209": 1.482, "O174": 1.65, "Si100": 2.256, "Ge103": 2.41}, "bond_angles_degrees": [104.6, 107.2, 108.3, 111.4, 111.6, 113.6]}]}, "near_atoms_in_HSE06_angstrom": {"start": {"H210": [-0.35, -0.89, -0.09], "H209": [-0.87, -0.64, -0.55], "Si117": [-0.07, 1.65, 0.76], "O198": [0.89, 0.62, 1.56], "O183": [-1.59, 1.19, 1.15], "O203": [0.38, -2.27, -2.19], "Si105": [0.53, 2.35, -1.53], "O201": [3.18, 0.13, 0.59], "Si137": [2.33, 0.01, 1.96], "Si126": [-2.29, 0.04, 2.05], "O188": [1.08, -2.97, 0.17], "O206": [0.25, 3.13, 1.38], "O208": [-1.65, -0.58, -2.77], "O168": [-1.17, -0.77, 2.89], "Si123": [1.64, -2.76, -1.32], "Si125": [3.36, -0.15, -1.01], "O152": [2.86, -1.69, -1.25], "O166": [-3.07, -1.08, 1.19], "O157": [-1.48, -3.15, 0.87], "Si98": [-0.49, -1.59, -3.39], "Ge103": [2.14, 1.01, -2.78], "Si127": [-0.02, -3.76, 1.05], "O174": [1.25, 3.75, -0.93], "O190": [-3.55, 1.03, -1.94], "Si124": [-2.95, -2.7, 1.39], "Si135": [0.94, 4.35, 0.55], "Si99": [-2.88, 0.39, -3.27], "Si100": [-0.76, 3.38, -3.19], "H106": [-1.72, 4.32, -2.55], "Si92": [-1.89, 1.99, -4.67], "Ge93": [0.84, 4.72, -4.41]}, "top, those over 0.1 Å from the start": {"H210": [0.0, 0.0, 0.0], "H209": [0.14, 0.85, -0.57], "Si117": [-0.09, 1.44, 0.93], "O198": [0.92, 0.74, 1.98], "O183": [-1.65, 1.14, 1.25], "O203": [0.29, -2.15, -2.07], "Si105": [0.53, 2.44, -1.7], "O201": [2.97, 0.2, 0.55], "Si126": [-2.37, -0.03, 2.12], "O206": [0.18, 3.02, 1.22], "Si125": [3.27, -0.11, -1.03], "O174": [1.21, 3.8, -1.01], "O190": [-3.64, 1.06, -1.98], "Si100": [-0.77, 3.46, -3.32], "H106": [-1.72, 4.4, -2.65], "Ge93": [0.84, 4.77, -4.51]}, "end, those over 0.1 Å from the start": {"H210": [0.63, 1.04, 0.02], "H209": [-0.71, 1.68, -1.34], "Si117": [0.12, 1.46, 1.32], "O198": [1.01, 0.64, 2.39], "O183": [-1.45, 1.08, 1.41], "O203": [0.22, -2.09, -2.04], "Si105": [0.32, 2.53, -1.97], "O201": [2.92, 0.17, 0.64], "Si137": [2.48, -0.04, 2.19], "Si126": [-2.3, -0.06, 2.2], "O206": [0.32, 3.05, 1.54], "O208": [-1.75, -0.48, -2.79], "O168": [-1.22, -0.95, 3.01], "Si123": [1.52, -2.69, -1.31], "Si125": [3.17, -0.06, -0.96], "O152": [2.74, -1.61, -1.24], "Si98": [-0.58, -1.5, -3.34], "Ge103": [2.05, 1.09, -2.85], "O174": [0.94, 3.63, -0.91], "O190": [-3.74, 1.08, -2.02], "Si135": [0.86, 4.24, 0.58], "Si99": [-2.96, 0.5, -3.32], "Si100": [-0.78, 3.69, -3.56], "H106": [-1.72, 4.6, -2.87], "Si92": [-1.96, 2.08, -4.76], "Ge93": [0.88, 4.92, -4.67]}}, "other_routes_in_r²SCAN": ["Its top lies 0.02 eV over the given one's."], "run_times": ["r²SCAN relaxation in our DFT code (208 atoms): 37 s on 16 vCPUs (AMD EPYC).", "r²SCAN single point with a search for lower states in our DFT code, 5 runs (207 to 209 atoms): 97 to 601 s each on 16 vCPUs (AMD EPYC, Intel Xeon).", "sketches of the reaction's routes from a model of springs, 2 runs: 4 to 5 s each on 2 vCPUs (AMD EPYC).", "searches for saddles and their ends with a learned potential, and not DFT, 2 runs (209 atoms): 42 to 48 s each on one shared H100.", "r²SCAN single point in our DFT code, 12 runs (209 atoms): 23 to 117 s each on 16 vCPUs (AMD EPYC, Intel Xeon).", "r²SCAN relaxation of a reaction's end in our DFT code, 17 runs (207 to 209 atoms): 74 to 302 s each on 16 vCPUs (AMD EPYC, AMD EPYC 9755, Intel Xeon).", "r²SCAN elastic band in our DFT code, 5 runs (209 atoms): 851 to 4,938 s each on 16 vCPUs (AMD EPYC, Intel Xeon).", "HSE06 relaxation in our DFT code (208 atoms): 221 s on 16 vCPUs (AMD EPYC).", "HSE06 single point with a search for lower states in our DFT code, 5 runs (207 to 209 atoms): 29 to 34 s each on one H100.", "HSE06 relaxation of a reaction's end in our DFT code (209 atoms): 188 s on 16 vCPUs (AMD EPYC).", "HSE06 relaxation of a reaction's end in our DFT code, 2 runs (207 to 209 atoms): 13 to 14 s each on one H100.", "HSE06 elastic band in our DFT code (209 atoms): 92 s on one H100.", "HISS single point with a search for lower states in our DFT code, 4 runs (207 to 209 atoms): 44 to 48 s each on one H100.", "HISS single point with a search for lower states in our DFT code (208 atoms): 58 s on one H200.", "RPBE single point with a search for lower states in our DFT code, 5 runs (207 to 209 atoms): 51 to 395 s each on 16 vCPUs (AMD EPYC, Intel Xeon).", "r²SCAN+rVV10 single point with a search for lower states in our DFT code, 5 runs (207 to 209 atoms): 75 to 235 s each on 16 vCPUs (AMD EPYC, AMD EPYC 9755, Intel Xeon).", "r²SCAN displacements of hydrogen in our DFT code, 3 runs (209 atoms): 352 to 472 s each on 16 vCPUs (AMD EPYC, Intel Xeon).", "search of the reaction's routes with the learned potential PET-MAD (209 atoms): 985 s on 16 vCPUs (AMD EPYC)."]}